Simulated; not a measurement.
{"formula": "Rb2ReBr5Cl", "space_group": "I4mm", "property": "electric field gradients and quadrupole couplings", "method": {"name": "r²SCAN+rVV10", "program": "dft", "known_error": "In our tests on 74 crystals, none a known magnet or with a U, 83 quadrupole couplings lay typically 10% from the measured ones, but small ones can be far off, and in four salts with nearly degenerate d orbitals Fe's Mössbauer splittings were mostly 1.6 to 3 times too large."}, "notes": ["The gradients are for atoms at rest. Vzz is the tensor's principal value of largest size. A coupling is the size of eQVzz/h, for the isotope's tabulated quadrupole moment Q (Stone, IAEA, INDC(NDS)-0833, 2021). A site's number counts its element's sites in the structure's order. The gradients are calculated with harder PAW data than usual, which can change the gradients at elements other than Re by about a tenth.", "Spin–orbit coupling is left out, which can move the gradients at and beside Re. In our tests it moved some heavy elements' by next to nothing, and Bi's in Bi₂Se₃ by over half.", "The gradients are those of the magnetic state, whose order, uneven filling of the orbitals or slight distortion can give a site a gradient or an asymmetry that the structure's symmetry forbids. Where it makes a site's atoms differ, the largest is given. An NQR line leaves out the hyperfine field of that order, which would split it.", "The remaining notes are on the crystal's structure and ground state.", "Without a U, the gap in r²SCAN+rVV10 of a compound with moments on an open d shell can be several times too narrow.", "With spin–orbit coupling a gap in r²SCAN+rVV10 is usually too narrow, so it needn't be nearer the real one than the gap without.", "The magnetic orders were compared without spin–orbit coupling, which is strong on Re, and can change which is lowest.", "r²SCAN+rVV10 can choose the wrong magnetic order, or give one to a crystal that really has none."], "values": {"sites": {"Rb": {"Vzz_1e21_V_per_m2": 0.45, "asymmetry": 0.07, "isotope": "87Rb", "quadrupole_coupling_size_MHz": 1.44, "highest_NQR_line_MHz": 0.722}, "Re": {"Vzz_1e21_V_per_m2": -4.28, "asymmetry": 0.0, "Vzz_axis": "along c (along its bonds to Br and Cl)", "isotope": "187Re", "quadrupole_coupling_size_MHz": 201, "highest_NQR_line_MHz": 60.3}, "Br1": {"Vzz_1e21_V_per_m2": 30.9, "asymmetry": 0.01, "isotope": "79Br", "quadrupole_coupling_size_MHz": 231, "highest_NQR_line_MHz": 115}, "Br2": {"Vzz_1e21_V_per_m2": 31.4, "asymmetry": 0.02, "isotope": "79Br", "quadrupole_coupling_size_MHz": 234, "highest_NQR_line_MHz": 117}, "Cl": {"Vzz_1e21_V_per_m2": 14.2, "asymmetry": 0.01, "isotope": "35Cl", "quadrupole_coupling_size_MHz": 28.1, "highest_NQR_line_MHz": 14.1}}}, "structure": {"cell": {"a": 7.329, "c": 10.286}, "sites": [["Rb", "4b", 0, 0.5, 0], ["Re", "2a", 0, 0, 0.2488], ["Br", "2a", 0, 0, 0.493], ["Br", "8c", 0.243, 0.243, 0.2499], ["Cl", "2a", 0, 0, 0.0188]], "relaxed_in": "r²SCAN+rVV10", "starting_structure": "a calculated one from the Alexandria database"}, "ground_state": {"method": "r²SCAN+rVV10", "program": "dft", "energy_above_hull_meV_per_atom": 3, "magnetic_order": "antiferromagnetic"}, "notes_on_the_results": {"notes": ["By Löwdin's projections, Re's d orbitals hold 5.40 electrons, and dxy + dx²−y² − (dxz + dyz)/2 − dz² is +0.03, with z along the axis of Vzz. These counts move charge from anions to cations, so they compare only between sites with like neighbours, and to about 0.03 electron. A positive imbalance makes Vzz more positive, but uneven p orbitals, which aren't counted, often outweigh it."]}, "run_times": {"this_property": ["r²SCAN+rVV10 single point with electric field gradients (18 atoms, 72 k-points, spin-polarised, 800 eV cutoff): 2.3 min on 16 vCPUs (Intel Xeon).", "r²SCAN+rVV10 single point (18 atoms, 72 k-points, spin-polarised): 19 s on 16 vCPUs (AMD EPYC).", "Together these used 42 vCPU-minutes."]}}